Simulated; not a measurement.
{"formula": "CsK2PbCl5", "space_group": "Immm", "property": "refractive index and optical absorption", "method": {"name": "r²SCAN+rVV10 by independent particles, moved to HSE06's gap, without excitons, local fields, phonons or spin–orbit coupling", "program": "dft", "known_error": "In our tests on 54 crystals with direct gaps over 1.2 eV, it missed the refractive index measured below the gap by 3% on average, while Abbe numbers were about a quarter too high, and absorption near the edge was often only half the measured."}, "notes": ["If p, d or f levels of Pb form a band edge, spin–orbit coupling mixes them, which can shrink the spread between polarisations.", "The onsets share the error of HSE06's gap. In our tests on ten halides of Tl or Pb, HSE06 without spin–orbit coupling missed the measured gap by 0.3 eV on average, either way.", "In our tests on five halides of Tl or Pb, HSE06's gap with the coupling was 0.4 to 1.0 eV narrower than the measured one.", "Coordinates of k are in the reciprocal axes of the conventional cell.", "The remaining notes are on the crystal's structure and ground state.", "Without spin–orbit coupling, the gap in r²SCAN+rVV10 of a halide of Tl or Pb is typically about 10% too narrow.", "With spin–orbit coupling a gap in r²SCAN+rVV10 is usually too narrow, so it needn't be nearer the real one than the gap without."], "caution": "Some of these results are doubtful; see the notes after them.", "values": {"refractive_index_at_long_wavelengths": 1.72, "electronic_permittivity": 2.95, "refractive_index_at_589_nm": 1.76, "refractive_index_at_589_nm_by_polarisation": {"along a": 1.82, "along b": 1.72, "along c": 1.75}, "birefringence_at_long_wavelengths": 0.07, "birefringence_at_589_nm": 0.095, "abbe_number": 21, "onset_of_direct_absorption_at_1_per_μm_eV": 4.09, "onset_above_band_gap_eV": 0.11, "onset_of_direct_absorption_at_10_per_μm_eV": 4.09, "direct_absorption_at_589_nm_per_μm": 0, "efficiency_of_an_ideal_solar_cell_0.5_μm_thick_by_direct_absorption_percent": 0.0}, "structure": {"cell": {"a": 5.453, "b": 7.606, "c": 15.211}, "sites": [["Cs", "2a", 0, 0, 0], ["K", "4j", 0.5, 0, 0.2953], ["Pb", "2c", 0.5, 0.5, 0], ["Cl", "2d", 0.5, 0, 0.5], ["Cl", "8l", 0, 0.2514, 0.361]], "relaxed_in": "r²SCAN+rVV10", "starting_structure": "a calculated one from the Alexandria database"}, "ground_state": {"method": "r²SCAN+rVV10", "program": "dft", "energy_above_hull_meV_per_atom": 67, "magnetic_order": "none"}, "notes_on_the_results": {"notes": ["Every transition is moved up by 0.44 eV, which makes the least direct gap 4.09 eV, as in HSE06. The band gap in HSE06 is 3.98 eV, and without phonons nothing is absorbed between the two.", "The transition across r²SCAN+rVV10's least direct gap, at the zone-boundary point k = (0.5, 0.5, 0), is allowed: its Kane energy 2|p|²/m is 5.16 eV, as a mean over polarisations (15 along a, 0.04 along b and 0.00 along c).", "Some polarisation reaches 1 per μm at 4.09 eV, and at 4.95 eV all of them do, a spread of 0.86 eV. By axis, it is first reached at 4.09 eV along a, 4.64 eV along b and 4.95 eV along c.", "Up to 11 eV, the mean ε₂, smoothed by 0.1 eV, has peaks of 4.1 at 6.6 eV and 2.7 at 10.2 eV.", "Spin–orbit coupling, which is left out, narrows the least direct gap by 0.71 eV, and may move the onsets by as much."]}, "run_times": {"this_property": ["HSE06 single point with band energies (9 atoms, 16 k-points, bands at 2 k-points): 9 s on 16 vCPUs (Intel Xeon).", "r²SCAN+rVV10 single point with independent-particle optics (9 atoms, 48 k-points, 93 bands, k·p interpolation between the k-points): 53 s on 4 vCPUs (Intel Xeon).", "r²SCAN+rVV10 single point with independent-particle optics (9 atoms, 48 k-points, 1 k-point for the optics, 26 empty bands): 36 s on 4 vCPUs (Intel Xeon).", "Together these used 8.3 vCPU-minutes."]}}